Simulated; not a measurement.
{"formula": "CeRePO", "space_group": "P4/nmm", "property": "relaxed structure and formation energy", "method": {"name": "r²SCAN", "program": "dft", "known_error": "On compounds other than oxides and halides in our tests, it missed measured formation enthalpies by 0.06 eV per atom and volumes by 1.6% on average. Its competing phases and elements may have used any of our builds. Put on one zero, their energies agreed within 0.13 meV per atom in nine of ten, but about one magnetic run in fifty ended in another state."}, "notes": ["A learned potential took the relaxation's first steps, and DFT finished it. No distortion of lower symmetry was looked for, except any that an order of spins or orbitals brings, so the crystal may be unstable against one.", "The values with spin–orbit coupling rest on a further run, with no atom moved and the spins started along c. All the others leave it out.", "The hull is built from a list of measured and predicted phases of these elements, in the same method. Most of those were relaxed by a learned potential and then loosely by DFT, which in a few left the potential's cell as it was.", "In our tests the cohesive energies of 22 transition metals missed by 0.4 eV per atom on average, and a compound carries its elements' errors in proportion.", "The states at the Fermi level are averaged over about 0.1 eV.", "The formation energy is relative to fcc Ce, hcp Re, black P (measured enthalpies usually start from red P or else from white P, which lies higher) and O₂ molecules.", "Our list of phases has no other structure of this formula, so none was compared.", "r²SCAN leaves the 4f electron of trivalent Ce at the Fermi level, which can make an insulator a metal. A partly filled 4f shell has several states in r²SCAN, and a calculation can end in one that is up to 0.1 eV per atom above the lowest.", "r²SCAN can give a metal moments that are too large, or that the real one lacks, and can choose the wrong order.", "The moment on Ce is the spin alone, without the orbital moment, which opposes the spin and is usually larger."], "values": {"formation_energy_eV_per_atom": -1.957, "energy_above_hull_meV_per_atom": 26, "cohesive_energy_eV_per_atom": 6.39, "band_gap_eV": 0.0, "states_at_fermi_level_per_eV_per_atom": 0.84, "unenhanced_sommerfeld_coefficient_mJ_per_K2_per_mol_of_atoms": 1.98, "density_g_per_cm3": 9.41, "volume_Å3_per_atom": 16.46, "magnetic_order": "ferromagnetic", "kind_of_order_is_decided_in_this_method": true, "net_moment_μB_per_formula_unit": 0.64, "formation_energy_with_spin_orbit_eV_per_atom": -1.947, "band_gap_with_spin_orbit_eV": 0.0, "states_at_fermi_level_with_spin_orbit_per_eV_per_atom": 0.85, "dimensions_of_bonding": 3, "is_polar": false, "nearest_neighbours_Å": {"Ce–O": 2.33, "Re–P": 2.38}, "neighbours": {"Ce": "4 O at 2.33 Å, 4 P at 3.24 Å and 4 Re at 3.56 Å", "Re": "4 P at 2.38 Å, 4 Re at 2.80 Å and 4 Ce at 3.56 Å [ReP₄ tetrahedron]", "P": "4 Re at 2.38 Å and 4 Ce at 3.24 Å", "O": "4 Ce at 2.33 Å"}, "shortest_distances_of_other_pairs_Å": {"Ce–Ce": 3.73}, "lowest_mixture_of_other_formulas": [{"formula": "Ce2PO2", "space_group": "P-3m1", "share_of_atoms": 0.625, "formation_energy_eV_per_atom": -2.988, "structure_is_by_analogy": true}, {"formula": "Re2P", "space_group": "Pnma", "share_of_atoms": 0.375, "formation_energy_eV_per_atom": -0.307, "structure_is_from": "the Materials Project"}], "energy_above_that_mixture_meV_per_atom": 26}, "structure": {"origin_choice": 2, "cell": {"a": 3.965, "c": 8.379}, "sites": [["Ce", "2c", 0.25, 0.25, 0.3528], ["Re", "2a", 0.75, 0.25, 0], ["P", "2c", 0.25, 0.25, 0.842], ["O", "2b", 0.75, 0.25, 0.5]], "relaxed_in": "r²SCAN", "before_relaxation": {"source": "a calculated one from the Alexandria database", "space_group": "P4/nmm", "origin_choice": 2, "cell": {"a": 4.005, "c": 8.241}, "sites": [["Ce", "2c", 0.25, 0.25, 0.3518], ["Re", "2a", 0.75, 0.25, 0], ["P", "2c", 0.25, 0.25, 0.8413], ["O", "2b", 0.75, 0.25, 0.5]]}}, "notes_on_the_results": {"notes": ["Through its 4 P and 4 O, Ce shares faces with 4 Ce, edges with 4 Ce and 4 Re, and corners with 4 Ce and 8 Re. Through its 4 P, Re shares edges with 4 Ce and 4 Re, and corners with 8 Ce and 4 Re (Re–P–Re 113°)."]}, "run_times": {"relaxation_and_ground_state": ["The learned potential PET-MAD, first guess at the structure, which DFT may not use (8 atoms): 21 s on 4 vCPUs (AMD EPYC).", "r²SCAN single point, 8 runs (8 atoms): from 10 s (294 k-points, light settings) to 41 s (648 k-points, spin-polarised) on 4 vCPUs (Intel Xeon), summing to 3.0 min.", "r²SCAN single point, 6 runs (spin-polarised): from 5 s (16 atoms, 196 k-points, light settings) to 29 s (16 atoms, 192 k-points, light settings) on 16 vCPUs, summing to 96 s.", "r²SCAN relaxation, 2 runs (spin-polarised): 14 s (8 atoms, 294 k-points, 7 steps) and 54 s (16 atoms, 324 k-points, 5 steps) on 16 vCPUs (Intel Xeon).", "r²SCAN single point with band energies (8 atoms, 648 k-points, bands at 164 k-points, spin-polarised): 23 s on 16 vCPUs (Intel Xeon).", "r²SCAN single point with density of states (8 atoms, 144 k-points, 1,152-point k-mesh for the density of states, spin-polarised): 6 s on 16 vCPUs (AMD EPYC).", "r²SCAN+SOC single point with density of states (8 atoms, 144 k-points, 1,152-point k-mesh for the density of states): 12 s on 16 vCPUs (AMD EPYC).", "Together these used 68 vCPU-minutes."]}}